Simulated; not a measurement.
{"formula": "SiC", "space_group": "P6_3mc", "property": "point defect", "of": {"defect": "Si vacancy", "site": ["Si", "2a", 0, 0, 0]}, "method": {"name": "HSE06 supercell at one k-point, with the atoms relaxed from where r²SCAN left them after a search in PBEsol, and corrected for its size, with r²SCAN's changes of energy in a larger supercell of 184 atoms", "program": "VASP 6.6.1, with our DFT code for the band gap and the permittivities, and pydefect 0.10.1 for the correction", "known_error": "This sort of defect wasn't checked systematically, but donors' levels deeper than 0.1 eV were 0.3 eV from measured ones on average, and anion vacancies' 0.5 eV; those tests had no larger supercell and no relaxation in the hybrid."}, "notes": ["The remaining notes are on the crystal's structure and ground state.", "A crystal with this formula and space group has been made, but this one began from another, predicted structure, and needn't have the same arrangement of atoms.", "The gap in r²SCAN is typically 20 to 30% too narrow, by our tests."], "caution": "Some of these results are doubtful; see the notes after them.", "values": {"host_band_gap_eV": 3.14, "stable_charges": null, "transition_levels": [{"charges": "+2/+1", "above_valence_band_eV": 1.38, "below_conduction_band_eV": 1.76}, {"charges": "+1/-1", "above_valence_band_eV": null, "below_conduction_band_eV": null}, {"charges": "-1/-2", "above_valence_band_eV": 2.39, "below_conduction_band_eV": 0.75}, {"charges": "-2/-3", "above_valence_band_eV": 2.75, "below_conduction_band_eV": 0.39}, {"charges": "-3/-4", "above_valence_band_eV": 3.12, "below_conduction_band_eV": 0.02}], "capture_of_a_carrier": {"charge_before": 2, "captures": "electron", "zero_phonon_line_eV": 1.76, "relaxation_energy_eV": 0.33, "mean_phonon_energy_meV": 95, "huang_rhys_factor": 3.5, "classical_barrier_to_nonradiative_capture_eV": 1.55, "emission_peak_if_radiative_eV": 1.43, "emission_width_at_300_K_eV": 0.43}}, "structure": {"cell": {"a": 3.078, "c": 10.076}, "sites": [["Si", "2a", 0, 0, 0], ["Si", "2b", "1/3", "2/3", 0.2501], ["C", "2a", 0, 0, 0.1874], ["C", "2b", "1/3", "2/3", 0.4381]], "relaxed_in": "r²SCAN", "starting_structure": "a calculated one from the Alexandria database"}, "ground_state": {"method": "r²SCAN", "program": "our DFT code", "energy_above_hull_meV_per_atom": 0, "magnetic_order": "none"}, "notes_on_the_results": {"notes": ["Charges from +2 to −4 were calculated, in a supercell of 96 atoms whose images lie 10.1 Å apart. There, at one mean-value k-point, away from Γ, VASP relaxed 91 defect structures with PBEsol, and then, with r²SCAN, the best at each charge that the defect held. A relaxation stops, often at its first step in the second functional, once it is predicted to gain under 4 meV more in the first or 8 meV in the second, and that gain is counted. One that runs out of steps may have up to 50 meV left. The size correction (after Kumagai and Oba) uses a static permittivity of 9.8 to 10.4 by axis. Each of two sites of Si had its own search through the charges. The numbers here are for the site Si1, on which the defect costs least in r²SCAN, to within 0.1 eV, in mid-gap.", "VASP then relaxed the perfect cell and seven of the defect's structures in HSE06, on the same lattice. The perfect cell's atoms hardly moved. The valence-band top is the perfect cell's highest level, moved by r²SCAN's step from its k-point to the true top, and the gap of 3.1 eV is HSE06's by our DFT code.", "The study in r²SCAN has these doubts. The closed shell at a charge of 0 came out unstable beside a stable open one, from whose structure it wasn't started. So a lower form or spin of it may have been missed, and its energy and levels aren't settled. The hybrid started only from its structures, so a level beside a charge of 0 isn't settled here either.", "With r²SCAN, VASP also relaxed the states that are stable or nearly so in a larger supercell, of 184 atoms whose images lie 13.0 Å apart, and corrected them likewise. That changed their energies by −0.07 eV at +2, +0.01 eV at +1, +0.03 eV at 0, −0.02 eV at −1, −0.07 eV at −2, −0.11 eV at −3 and −0.24 eV at −4. HSE06 wasn't run in that cell, and its energies at those charges are given the same changes.", "As the Fermi level rises through the gap, the defect's charge seems to go from +2 to +1, then −1, then −2, then −3, then −4. (+2/+1) lies 1.38 eV above the valence-band top and 1.76 eV below the conduction-band bottom. (+1/−1) isn't settled, and came out 2.00 eV above the valence-band top and 1.14 eV below the conduction-band bottom. It takes more than one electron at once (negative U), and there the charge 0 lies 0.57 eV higher. (−1/−2) lies 2.39 eV above the valence-band top and 0.75 eV below the conduction-band bottom. (−2/−3) lies 2.75 eV above the valence-band top and 0.39 eV below the conduction-band bottom. (−3/−4) lies 3.12 eV above the valence-band top and 0.02 eV below the conduction-band bottom.", "Counting from the valence-band top, the study from r²SCAN's energies, in the same gap, has (+2/+1) at 1.43 eV; (+1/−1) at 1.83 eV; (−1/−2) at 2.52 eV; (−2/−3) at 2.90 eV. Not all of that study's levels are settled.", "At a charge of −4, its 4 nearest C (at first 1.88 Å away) move about 0.2 Å outwards. At a charge of −3, with one unpaired electron and 63% of the atoms' spin on one C, its 4 nearest C (at first 1.88 Å away) move about 0.2 Å outwards. At a charge of −2, with two unpaired electrons and 63% of the atoms' spin on two C, its 4 nearest C (at first 1.88 Å away) move about 0.2 Å outwards. At a charge of −1, with three unpaired electrons and 75% of the atoms' spin on four C, its 4 nearest C (at first 1.88 Å away) move about 0.15 Å outwards. At a charge of +1, with one unpaired electron and 64% of the atoms' spin on one C, one C atom nearby moves 2.3 Å, into the empty site, and then has 3 C at 1.57 Å.", "The defect's own relaxation in HSE06 gained 0.00 eV at +2, 0.01 eV at +1, 0.01 eV at 0, 0.01 eV at −1, 0.03 eV at −2, 0.06 eV at −3 and 0.00 eV at −4.", "At a charge of +2 the defect can capture an electron from the conduction-band bottom, which frees 1.76 eV. The atoms then move, by 0.6 amu^½ Å in mass-weighted distance, and give 0.33 eV to phonons, so the emission peaks at 1.43 eV. Of that relaxation, 0.10 eV is the correction for the cell's size, mostly for the ions' polarisation beyond it. The motion and its forces are only those within the cell. By the forces that set off that motion, the phonons' mean energy is 95 meV, and so the Huang–Rhys factor is 3.5. That makes the band 0.42 eV wide at half its height in the cold, and 0.43 eV at 300 K. The two states' parabolas cross 1.5 eV up, which is the classical barrier to capture without light. Any error in HSE06's gap passes into these energies. Stiff modes rule the phonons' mean energy, so the Huang–Rhys factor is a lower bound. In our one test, HSE06 put the emission of C in GaN 0.6 eV too low.", "At a charge of −2 or above, the vacancy's holes can bond the anions around it in many ways. So further starting structures brought those anions together, or moved one towards the empty site. The most promising new structures, if any, were also relaxed in r²SCAN, and count where it finds them clearly lower. A still lower one isn't ruled out. That near the conduction-band bottom, and at so high a charge, (−3/−4) may not lie in the gap at all, given the error of the correction for the cell's size.", "The levels on the other site are only for information, and are from r²SCAN's energies in the first supercell, counted from HSE06's valence-band top. On Si2 it costs 0.09 eV less in mid-gap, and has (+2/+1) at 1.28 eV; (+1/−1) at 1.88 eV; (−1/−2) at 2.64 eV; (−2/−3) at 3.01 eV.", "Each charge's spin was chosen at a k-point that splits degenerate levels, and in PBEsol unless another came close there, so a higher one may be the true one. At a charge of +1 it has in effect become C on Si's site beside a vacancy of C. No barrier to that change was calculated, so a plain vacancy may persist, with other levels. Only the nearest neighbours are listed, so longer bonds may be left out. An element's sites are numbered in the order in which the structure lists them.", "HSE06 often makes so wide a gap too narrow, by a few tenths of an eV or, in the widest, by over 2 eV, so levels may lie further from one edge or both than is given, and one just inside the true gap may be missed.", "The remaining notes are on the crystal's structure and ground state.", "Another structure of this formula is level with the crystal within the error of its estimate. The estimate rests on a stored DFT result in VASP's r²SCAN, shifted by a fit to the scale of our DFT code's r²SCAN. Only the shift depends on a structure that a learned potential relaxed."]}, "run_times": {"this_property": ["Our DFT code, r²SCAN single point (8 atoms, 192 k-points): 10 s on 4 vCPUs (Intel Xeon).", "Our DFT code, HSE06 single point with band energies (8 atoms, 192 k-points, bands at 2 k-points): 10 s on 16 vCPUs (Intel Xeon).", "Our DFT code, r²SCAN single point with band energies (8 atoms, 300 k-points, bands at 4 k-points): 7 s on 4 vCPUs (Intel Xeon).", "Our DFT code, r²SCAN DFPT Γ-point phonons, permittivity and Born charges with their ground state (8 atoms, 192 k-points, further k-points of its own for the field's response): 13 s on 16 vCPUs (Intel Xeon).", "pydefect, finite-size charge corrections, 99 runs: 2 to 3 s each on 4 vCPUs, summing to 4.1 min.", "Its runs, timed or not, include those on the perfect crystal, and the semilocal search for the defect's structures."]}}